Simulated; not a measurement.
{"fragment": "CH2N", "formula": "CH2N", "face": "CsCl-type RuSi(110)", "about": "Part of a network of reactions for the thermal atomic layer deposition of RuSi on itself. The slab was cut from the crystal at rev-vdW-DF2's lattice (a = 2.931 Å), and is 6.3 Å thick, with its lowest 50% of atoms held and Ru and Si outermost. In rev-vdW-DF2 it had the lowest surface energy of 8 endings of 5 low-index faces that aren't polar, each in its smallest cell, at chemical potentials midway between those of the film's equilibria with its two neighbouring solids. In rev-vdW-DF2's tests of this slab with Cl, CO and an adatom, a finer k-mesh than the energies' moved an energy of adsorption by up to 0.03 eV (1.5%), a wider cell (where the site was the same) by 0.02 eV (1.1%), and more held layers by 0.04 eV (2.2%), where the percentages are of those energies' mean size. The film is taken to be this form of the crystal, though it may grow in another, or be amorphous.", "method": "Plane-wave PAW DFT. rev-vdW-DF2 made the structures and vibrations, from starts that learned potentials proposed, and r²SCAN+rVV10, optB88-vdW and RPBE are single points on those structures. optB88-vdW is close kin to rev-vdW-DF2, so their agreement shows little, and RPBE has no dispersion, so it binds large fragments too weakly. A star marks what is adsorbed. Each fragment is alone in its cell on a clean face, where a film that grows is crowded and rough. Energies are electronic, with no zero-point energy unless they say so. The slab is Ru32Si32, with its lowest 32 atoms held, in a cell of 0.97 nm² by 22.5 Å, with a dipole correction. Its k-mesh is 2×2 shifted for structures and 3×3 for energies, which are extrapolated from a Gaussian smearing of 0.2 eV. Each energy had a search for lower electronic states. rev-vdW-DF2's also tested for a magnet, and the other methods have spin only where it found one. Free molecules and solids were relaxed in rev-vdW-DF2 too, in cells and meshes of their own, and each method has one cutoff for them and the slab. Atoms count as bonded within 1.22 times the sum of their covalent radii plus 0.1 Å, and hollows of different stacking aren't told apart. Wavenumbers are with the slab held still, so by the reduced mass the stretch of a bond to one of its atoms is too low, by up to about half where that atom is much the lighter.", "search": "The learned potential PET-MAD relaxed 40 starts, which were made by docking it at random sites. It then tried 16 changes to the lowest. Another learned potential relaxed 96 more starts. DFT relaxed 2 of the proposed structures.", "known_errors": ["Against 9 binding energies of H, O and small molecules on Ru, Rh and Ir, derived from measurements, the mean absolute error was 0.33 eV (29% of the mean size) in rev-vdW-DF2, 0.49 (43%) in r²SCAN+rVV10, 0.33 (29%) in optB88-vdW and 0.29 (25%) in RPBE. In rev-vdW-DF2, all of them were too strong. RPBE's error is mostly that of NH₃ and two alkanes, which it binds too weakly or not at all. In rev-vdW-DF2, 7 differences between them of over 0.2 eV (0.61 on average) were 25% off, and 100% had the right sign. So rev-vdW-DF2 missed our pass mark (0.2 eV and 25%, with differences under 50% off and 85% right in sign). Trends between faces are barely tested. No measured case had a halogen, a precursor or a large ligand, or was on Mo or a compound.", "A random 75 early fragments were searched again, about three times as hard and from another seed. In rev-vdW-DF2 that found a state over 0.1 eV lower (3% of a mean formation energy) in 6 of them, by at most 0.8 eV. The larger ones among them had had about 50 to 65 starts on PET-MAD, where later ones have 112."], "formation_energy_eV": {"reaction": "CH4(g) + NH3(g) → CH2N* + 2.5 H2(g)", "rev-vdW-DF2": 1.03, "r²SCAN+rVV10": 1.18, "optB88-vdW": 1.03, "RPBE": 1.96, "range": "0.93 eV, 72% of their mean size (0.15 eV without RPBE)", "signs": "agree"}, "in_rev-vdW-DF2": {"bonded": "C to 1 Ru; N to 2 Ru and 1 Si", "bonds_to_the_slab_Å": {"C1–Ru(s)": [2.22], "N4–Si(s)": [1.78], "N4–Ru(s)": [2.1, 2.15]}, "own_bonds_Å": {"C1–H2": 1.1, "C1–H3": 1.09, "C1–N4": 1.37}, "bader_charge_e": -1.03, "bader_charges_e": {"C1": 0.33, "H2": 0.05, "H3": 0.06, "N4": -1.47}, "work_function_eV": {"clean": 5.14, "with_it": 4.76}, "d_band_centre_of_the_bonded_atoms_when_clean_eV": -1.33, "largest_move_of_a_slab_atom_Å": 0.32, "wavenumbers_cm-1": "200 270 400 433 542 710 894 1114 1234 1442 2993 3100", "poses_and_their_eV_above_it_on_the_structures_mesh": [["C to 1 Ru; N to 2 Ru and 1 Si", 0.0], ["C to 1 Ru; N to 1 Ru and 2 Si", 0.58]], "structure_Å": "C1 0.00 0.00 1.97; H2 -0.21 0.97 2.44; H3 0.52 -0.74 2.59; N4 -0.89 -0.47 1.05; Ru(s) 0.83 0.14 -0.08; Si(s) -2.02 0.42 0.00; Ru(s) -0.79 -2.22 -0.12"}, "run_times": ["a search for a fragment's poses with the learned potential PET-MAD (68 atoms): 117 s on 16 vCPUs (AMD EPYC).", "relaxations with a learned potential, and not DFT (68 atoms): 12 s on one shared H100.", "rev-vdW-DF2 relaxation of a slab, 3 runs (64 to 68 atoms): 22 to 144 s each on 16 vCPUs (AMD EPYC, Intel Xeon).", "rev-vdW-DF2 single point on a slab, with a search for lower electronic states, 3 runs (64 to 68 atoms): 13 to 221 s each on 16 vCPUs (AMD EPYC).", "r²SCAN+rVV10 single point on a slab, with a search for lower electronic states, 2 runs (64 to 68 atoms): 57 to 68 s each on 16 vCPUs (AMD EPYC).", "optB88-vdW single point on a slab, with a search for lower electronic states, 2 runs (64 to 68 atoms): 25 to 177 s each on 16 vCPUs (AMD EPYC, Intel Xeon).", "RPBE single point on a slab, with a search for lower electronic states, 2 runs (64 to 68 atoms): 15 to 31 s each on 16 vCPUs (AMD EPYC).", "rev-vdW-DF2 force constants of an adsorbate by finite differences in the DFT code (68 atoms): 197 s on 16 vCPUs (AMD EPYC)."]}